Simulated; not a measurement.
{"formula": "C7H8Br2", "space_group": "P-1", "property": "refractive index and optical absorption", "method": {"name": "r²SCAN+rVV10 by independent particles, moved to HSE06's gap, without excitons, local fields, phonons or spin–orbit coupling", "program": "dft", "known_error": "In our tests on three crystals of molecules or rare-gas atoms the refractive index was 6 to 9% too high, partly because their relaxed cells are denser than the measured ones."}, "notes": ["Local fields, which are strong in a molecule or a molecular ion, would lower the index most along its bonds, and can halve the birefringence.", "The onsets rest on HSE06's gap, which is too narrow in such crystals, and leave out excitons, which lower a real edge and so take back much of that error, or reverse it. In our two tests, that gap lay 0.3 and 0.4 eV above the measured edge of absorption.", "Coordinates of k are in the reciprocal axes of the conventional cell."], "caution": "The crystal's structure or ground state is in some doubt; see the notes after the results.", "structure": {"cell": {"a": 5.247, "b": 11.565, "c": 13.69, "alpha": 78.48, "beta": 80.6, "gamma": 84.17}, "sites": [["C", "2i", 0.0153, 0.2631, 0.1879], ["C", "2i", 0.0248, 0.7533, 0.1339], ["C", "2i", 0.0454, 0.032, 0.2955], ["C", "2i", 0.0387, 0.6543, 0.3055], ["C", "2i", 0.1069, 0.9389, 0.7818], ["C", "2i", 0.126, 0.7403, 0.2235], ["C", "2i", 0.1209, 0.8231, 0.8354], ["C", "2i", 0.1501, 0.4206, 0.7008], ["C", "2i", 0.1628, 0.3209, 0.8735], ["C", "2i", 0.1679, 0.2353, 0.2645], ["C", "2i", 0.182, 0.118, 0.3183], ["C", "2i", 0.246, 0.5133, 0.6132], ["C", "2i", 0.2481, 0.4071, 0.7915], ["C", "2i", 0.3118, 0.3269, 0.2912], ["H", "2i", 0.0008, 0.3531, 0.146], ["H", "2i", 0.0574, 0.9425, 0.3382], ["H", "2i", 0.0876, 0.8218, 0.0707], ["H", "2i", 0.1201, 0.6442, 0.375], ["H", "2i", 0.1645, 0.5081, 0.546], ["H", "2i", 0.1962, 0.6022, 0.6298], ["H", "2i", 0.2172, 1.0051, 0.7985], ["H", "2i", 0.2428, 0.7991, 0.8942], ["H", "2i", 0.2461, 0.3095, 0.9426], ["H", "2i", 0.2735, 0.7967, 0.2295], ["H", "2i", 0.2557, 0.4152, 0.2521], ["H", "2i", 0.3057, 0.094, 0.3765], ["H", "2i", 0.276, 0.3251, 0.3725], ["H", "2i", 0.3951, 0.4635, 0.7978], ["H", "2i", 0.4569, 0.5036, 0.5953], ["H", "2i", 0.5207, 0.3096, 0.2712], ["Br", "2i", 0.2483, 0.8547, 0.5333], ["Br", "2i", 0.324, 0.5607, 0.0324], ["Br", "2i", 0.3295, 0.0317, 0.0585], ["Br", "2i", 0.4192, 0.2146, 0.5851]], "relaxed_in": "r²SCAN+rVV10", "starting_structure": "a measured one from the Crystallography Open Database"}, "values": {"refractive_index_at_long_wavelengths": 1.94, "electronic_permittivity": 3.84, "refractive_index_at_589_nm": 2.1, "refractive_index_at_589_nm_by_polarisation": {"at 48° from c": 1.81, "at 33° from b": 1.83, "at 43° from c": 2.66}, "birefringence_at_long_wavelengths": 0.529, "birefringence_at_589_nm": 0.85, "abbe_number": 5.5, "onset_of_direct_absorption_at_1_per_μm_eV": 2.82, "onset_above_band_gap_eV": 0.12, "onset_of_direct_absorption_at_10_per_μm_eV": 2.93, "direct_absorption_at_589_nm_per_μm": 0, "efficiency_of_an_ideal_solar_cell_0.5_μm_thick_by_direct_absorption_percent": 6.4}, "ground_state": {"method": "r²SCAN+rVV10", "program": "dft", "energy_above_hull_meV_per_atom": 122, "magnetic_order": "none"}, "notes_on_the_results": {"notes": ["Every transition is moved up by 0.77 eV, which makes the least direct gap 2.82 eV, as in HSE06. The band gap in HSE06 is 2.70 eV, and without phonons nothing is absorbed between the two.", "The transition across r²SCAN+rVV10's least direct gap, at the zone-boundary point k = (0.5, 0, 0.5), is weak: its Kane energy 2|p|²/m is 0.05 eV, as a mean over polarisations. The first transition at that point whose mean Kane energy is 1 eV or more lies 0.36 eV higher.", "Some polarisation reaches 1 per μm at 2.82 eV, and at 3.08 eV all of them do, a spread of 0.26 eV. The first polarisation lies at 43° from c and the last at 42° from a, 84° apart.", "Up to 10 eV, the mean ε₂, smoothed by 0.1 eV, has peaks of 6.3 at 3.2 eV, 6.1 at 5.9 eV and 1.4 at 7.5 eV.", "The mean indices, the absorption, its onsets and the efficiency are from n and k averaged over the three principal polarisations, whose permittivities are the eigenvalues of the complex tensor. The electronic permittivity is the mean of those eigenvalues in the static limit, and so needn't be the mean index squared.", "Sunlight (AM1.5G) offers 4.0 mA/cm² above the band gap of 2.70 eV, of which a film 500 nm thick on a mirror, with no reflection at its front, absorbs 2.9 by direct transitions. With only the radiative loss of a perfect absorber with that gap, a film's efficiency would be 6.4%.", "At photon energies where a polarisation has a negative ε₁ and an ε₂ under 0.05, it reflects light and hardly absorbs it, so its k counts as zero in the absorption, the onsets and the efficiency.", "The remaining notes are on the crystal's structure and ground state.", "Its volume ends 6% smaller than in the measured structure from which it began. The calculation leaves out thermal and zero-point expansion.", "In our tests on crystals of molecules, so narrow a gap in r²SCAN+rVV10 was typically 25 to 40% narrower than HSE06's, which may itself be too narrow."]}, "run_times": {"this_property": ["HSE06 single point with band energies (68 atoms, 8 k-points, bands at 4 k-points): 35 s on 32 vCPUs (Intel Xeon).", "r²SCAN+rVV10 single point with independent-particle optics (68 atoms, 24 k-points, 281 bands, k·p interpolation between the k-points): 59 s on 16 vCPUs (AMD EPYC).", "r²SCAN+rVV10 single point with independent-particle optics (68 atoms, 24 k-points, 1 k-point for the optics, 92 empty bands): 41 s on 16 vCPUs (AMD EPYC).", "Together these used 45 vCPU-minutes."]}}